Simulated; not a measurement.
{"formula": "AgCd2GaS4", "space_group": "I-42m", "property": "point defect", "of": {"defect": "Sr on Ag's site"}, "method": {"name": "HSE06 supercell at one k-point, with the atoms held where r²SCAN left them after a search in PBEsol, and corrected for its size", "program": "VASP 6.6.1, with our DFT code for the band gap and the permittivities, and pydefect 0.10.1 for the correction"}, "notes": ["Charges from +1 to −1 were calculated, in a supercell of 48 atoms whose images lie 10.7 Å apart. There, at one mean-value k-point, away from Γ, VASP relaxed ten defect structures with PBEsol, and then, with r²SCAN, the best at each charge that the defect held. A relaxation stops, often at its first step in the second functional, once it is predicted to gain under 4 meV more in the first or 8 meV in the second, and that gain is counted. One that runs out of steps may have up to 50 meV left. The size correction (after Kumagai and Oba) uses a static permittivity of 9.0 to 9.2 by axis.", "Only the nearest neighbours are listed, so longer bonds may be left out.", "A shallow level's depth isn't the hybrid's own, since the model takes its mass and permittivity from the study in r²SCAN.", "The remaining notes are on the crystal's structure and ground state.", "r²SCAN puts Cu's and Ag's filled d levels too high, so such a compound's gap is typically 0.6 to 1.1 eV too narrow, and can close."], "caution": "Some of these results are doubtful; see the notes after them.", "values": {"host_band_gap_eV": 2.1, "stable_charges": [1, 0], "transition_levels": [{"charges": "+1/0", "above_valence_band_eV": 2.07, "below_conduction_band_eV": 0.03, "kind": "shallow donor"}]}, "structure": {"cell": {"a": 5.829, "c": 11.036}, "sites": [["Ag", "2a", 0, 0, 0], ["Cd", "4d", 0, 0.5, 0.25], ["Ga", "2b", 0, 0, 0.5], ["S", "8i", 0.2292, 0.2292, 0.3834]], "relaxed_in": "r²SCAN", "starting_structure": "a calculated one from the Alexandria database"}, "ground_state": {"method": "r²SCAN", "program": "our DFT code", "energy_above_hull_meV_per_atom": 1, "magnetic_order": "none"}, "notes_on_the_results": {"notes": ["VASP then ran HSE06 on two of the defect's structures and on the perfect cell, with the atoms held. Those are the states that were stable in r²SCAN or might become so, and the hybrid hasn't tested any other charge. The valence-band top is the perfect cell's highest level, moved by r²SCAN's step from its k-point to the true top, and the gap of 2.1 eV is HSE06's by our DFT code.", "As the Fermi level rises through the gap, the defect's charge goes from +1 to 0. (+1/0) is shallow: no deeper state of its electron was found, and a hydrogen-like model with a calculated band mass of 0.18 free-electron masses binds it by roughly 0.029 eV. No negative state was found to be stable in the gap.", "Counting from the valence-band top, the study from r²SCAN's energies, in the same gap, has (+1/0) shallow, about 0.029 eV from the conduction-band bottom by a hydrogen-like model.", "At a charge of +1, it has 4 S at 2.81 Å, where Ag had 4 S at 2.58 Å.", "In HSE06 some of the charge is in a band at a charge of 0, so that state is left out.", "At a charge of −1 the extra electrons spread widely from each of the search's usual starting structures that settled in PBEsol, whose conduction band lies too low. So four distorted starting structures were relaxed again at a k-point where that band lies 0.67 eV higher. None gave a settled structure with those electrons localised in the gap. A DX centre isn't ruled out.", "These further numbers aren't settled. A state at a charge of 0 isn't counted, since some of the charge is in a band. If it is counted, then by HSE06's own states, at +1 and 0, (+1/0) lies 0.71 eV inside the conduction band. The energy of so spread an electron depends on the cell. At its one k-point, the perfect crystal's lowest empty level lies 0.99 eV above the conduction-band bottom, and the electron gains up to 0.12 eV by exchange with itself.", "Another form of this crystal is 2 meV per atom lower, so this one may be unstable to a distortion that this supercell can't hold."], "on_the_method": {"known_error": "Twenty donors' levels were 0.13 eV from measured ones on average, but the eight deeper than 0.1 eV were 0.3 off and the worst 1.2."}}, "run_times": {"this_property": ["Our DFT code, r²SCAN single point (8 atoms, 75 k-points): 6 s on 4 vCPUs (AMD EPYC).", "Our DFT code, HSE06 single point with band energies (8 atoms, 75 k-points, bands at 2 k-points): 48 s on 16 vCPUs (AMD EPYC).", "Our DFT code, r²SCAN single point with band energies (8 atoms, 5×5×5 k-mesh, bands at 4 k-points): 8 s on 4 vCPUs (AMD EPYC).", "Our DFT code, r²SCAN DFPT Γ-point phonons, permittivity and Born charges with their ground state (8 atoms, 147 k-points, further k-points of its own for the field's response): 43 s on 16 vCPUs (AMD EPYC).", "pydefect, finite-size charge corrections, 10 runs: 2 to 3 s each on 4 vCPUs (AMD EPYC), summing to 21 s.", "Its runs, timed or not, include those on the perfect crystal, and the semilocal search for the defect's structures."]}}